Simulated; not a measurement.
{"formula": "Zr3Ni4Sb2As2", "space_group": "I-42m", "property": "piezoelectric response", "method": {"name": "r²SCAN, from the Berry phases and stresses of strained cells, the Born charges and the vibrations at Γ, at 0 K", "program": "dft", "known_error": "In our tests of r²SCAN on three crystals like wurtzite, d₃₃ was 2 to 20% from the measured one, and a soft crystal's coefficients, or those whose electrons' and atoms' parts largely cancel, can be much further off."}, "notes": ["The coefficients are the independent ones of one domain, in Voigt's notation, with x along a and y in the plane of a and b. e is for a held strain, and d for a free crystal. Both change sign in the inverted crystal.", "The values leave out spin–orbit coupling."], "caution": "The crystal's structure or ground state is in some doubt; see the notes after the results.", "structure": {"cell": {"a": 5.995, "c": 11.486}, "sites": [["Zr", "2a", 0, 0, 0], ["Zr", "4d", 0, 0.5, 0.25], ["Ni", "8i", 0.2433, 0.2433, 0.1225], ["Sb", "4e", 0, 0, 0.2653], ["As", "4c", 0, 0.5, 0]], "relaxed_in": "r²SCAN", "starting_structure": "a calculated one from the Open Quantum Materials Database"}, "values": {"largest_longitudinal_e_C_per_m2": 0.12, "largest_longitudinal_d_pC_per_N": 1.0, "largest_shear_d_pC_per_N": 2.3, "size_of_hydrostatic_d_pC_per_N": 0.0, "largest_longitudinal_g_mV_m_per_N": 4.9, "largest_thickness_coupling_k2_percent": 0.0, "largest_shear_thickness_coupling_k2_percent": 0.1, "largest_clamped_film_e31f_C_per_m2": 0.16, "largest_harvesting_figure_GPa": 0.14, "e_C_per_m2": {"e14": 0.08, "e36": 0.16}, "d_pC_per_N": {"d14": 1.3, "d36": 2.3}, "elastic_constants_GPa": {"C11": 223, "C12": 69.2, "C13": 77.0, "C33": 207, "C44": 63.7, "C66": 67.1}}, "ground_state": {"method": "r²SCAN", "program": "dft", "energy_above_hull_meV_per_atom": 70, "magnetic_order": "none"}, "notes_on_the_results": {"notes": ["The longitudinal e is largest in size along (x, y, z) = (0.58, 0.58, 0.58), at +0.12 C/m². Of that, −0.16 comes from the electrons with the atoms held, and +0.28 from the atoms' shifts, to which the vibration at 239 cm⁻¹ (59% Zr, 24% Ni and 15% Sb, by kinetic energy) gives +0.15.", "A plate's most nearly longitudinal thickness vibration has a coupling k² of under 0.1%, however the plate is cut. A shear thickness vibration's k² is up to 0.1%, with the normal along (x, y, z) = (0.70, 0.00, 0.72). Its motion is along (x, y, z) = (0.00, 1.00, 0.00), with an e of 0.12 C/m² in size and a stiffness at zero field of 65.3 GPa. The static permittivity along that normal is 21.7.", "In a film that its substrate holds in the plane, the transverse coefficient e₃₁,f, which is the charge on its faces for a stretch in the plane, is up to 0.16 C/m² in size, with the film's normal along (x, y, z) = (0.35, 0.35, 0.87). With that normal, e₃₁,f is −0.16 C/m² for a stretch along (x, y, z) = (0.71, −0.71, 0.00), against +0.04 for one across that. Of the −0.16, +0.10 comes from the electrons with the atoms held, and −0.26 from the atoms' shifts, to which the vibration at 239 cm⁻¹ (47% Zr, 37% As and 15% Ni, by kinetic energy) gives −0.21. The harvesting figure e₃₁,f²/ε is up to 0.14 GPa, with the normal along (x, y, z) = (0.33, 0.33, 0.89), where the film's relative permittivity is 21.3.", "In size, the largest longitudinal d is 1.0 pC/N, along (x, y, z) = (0.58, 0.58, 0.58). The largest voltage coefficient g of a plate with electrodes on its faces, which is d over the free crystal's permittivity, both along its normal, is 4.9 mV m/N, along (x, y, z) = (0.57, 0.57, 0.58). The largest shear coefficient of any cut is 2.3 pC/N in size, with the field along c, and the shear in the plane normal to the field. The crystal isn't polar, so an equal pressure on all sides gives no polarisation.", "The remaining notes are on the crystal's structure and ground state.", "Without spin–orbit coupling, a narrow gap in r²SCAN of a compound of Sb, Te, Hg or Tl can be too wide as well as too narrow."]}, "run_times": {"this_property": ["r²SCAN DFPT Γ-point phonons, permittivity and Born charges with their ground state (11 atoms, 147 k-points, further k-points of its own for the field's response): 1.7 min on 16 vCPUs (Intel Xeon).", "r²SCAN single point with Berry-phase polarisation, 5 runs (11 atoms, 6×6×6 k-mesh): 36 s to 1.7 min each on 4 vCPUs (Intel Xeon), summing to 6.0 min.", "Together these used 51 vCPU-minutes."]}}